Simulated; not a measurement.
{"material": "Pt(111) on Ga-ended Ti₂GaC(0001) (211 MAX structure)", "family": "metal films on ceramics with which they would react", "design": {"metal": "Pt(111)", "substrate": "Ti2GaC(0001):Ga"}, "interface": "Pt(111) on Ga-ended Ti₂GaC(0001) (211 MAX structure)", "metal_structure": "fcc", "model": "A clean film on a clean face, at 0 K. It is strained to a common cell with at least six of its atoms to a layer, and never to a smaller one or a multiple of that, even where the two lattices match, so it usually meets the face at many different sites. The work of adhesion is the work to part them, or twice the metal's surface energy if that is less. The contact angle follows from it by the Young–Dupré equation.", "method": "r²SCAN+rVV10 with PAW at 450 eV, in the DFT code. The learned potential PET-MAD searched for the face's reconstruction and the film's placing, and DFT relaxed the lowest that it found, with the ceramic's lower half held and the film's outer layers rigid. There is no dipole correction. The metal's surface energy is for the film's own strain, by r²SCAN+rVV10, with its own PAW datasets and a smooth cutoff centred on 570 eV. The crystal was strained in the plane as the film is, and its planes' spacing was relaxed. A slab of eight such planes, with one cell in the plane and so no room to reconstruct, was relaxed, and counted from that crystal. With no strain that method gives 2.08 J/m², against 2.10 at 450 eV in the DFT code. Each material's crystal, the ceramic's surface energy and an insulator's band edges were calculated once beforehand, and aren't among this design's timed runs. The crystals and edges are from the DFT code, and a surface energy whose method isn't given above is from the DFT code.", "check_against_measurements": {"summary": "This method failed its check. On 45 pairs that would react, changes in the work of adhesion were 1.3 J/m² from those of liquid drops, mostly read at second hand, where 0.45 was allowed and predicting none gives 0.94. Under half of the large changes had the right sign. The drops' works were divided by 0.78, for temperature. A real drop lies on the products of its reaction, while this film lies on the unreacted crystal. The angle was not scored, and the height and any barrier are unchecked.", "properties": {}}, "warnings": ["This face's ending names its highest atoms, or an ionic crystal's highest cation, which needn't make up its whole outer plane."], "caution": "Some of these results are doubtful; see the notes after them.", "work_of_adhesion_J_per_m2": 3.73, "work_to_part_J_per_m2": 4.21, "work_to_part_before_sides_relax_J_per_m2": 4.37, "work_to_part_by_PET_MAD_J_per_m2": 3.64, "given_back_as_sides_relax_J_per_m2": {"film": 0.09, "ceramic": 0.08}, "contact_angle_degrees": 0, "metal_surface_energy_J_per_m2": 1.87, "ceramic_surface_energy_mean_of_both_faces_J_per_m2": 2.48, "first_layer_above_highest_ceramic_atom_angstrom": 2.09, "first_layer_to_nearest_ceramic_atom": {"Pt–Ti": {"least_angstrom": 4.12, "mean_angstrom": 4.47, "film_atoms": 9, "film_atoms_near_the_least": 4, "near_means_within_angstrom": 0.35}, "Pt–C": {"least_angstrom": 5.25, "mean_angstrom": 5.58, "film_atoms": 9, "film_atoms_near_the_least": 5, "near_means_within_angstrom": 0.35}, "Pt–Ga": {"least_angstrom": 2.4, "mean_angstrom": 2.49, "film_atoms": 9, "film_atoms_near_the_least": 9, "near_means_within_angstrom": 0.35}}, "in_the_top_angstrom_of_a_cell_of_the_bare_face": "1 Ga", "area_angstrom2": 56.8, "film_principal_strains": [-0.0274, -0.0274], "angle_as_laid_between_film_shortest_in_plane_bond_and_face_shortest_repeat_degrees": 19.1, "k_mesh": [4, 4, 1], "crystals": ["Ti₂GaC is indexed in P63/mmc, with a = 3.061 Å, c = 13.313 Å, as DFT relaxed it. It started from the Materials Project's entry mp-12537, which PET-MAD relaxed first."], "structure_relaxed_by_PET_MAD": {"cell_angstrom": [[-7.653, 2.651, 0.0], [1.531, -7.953, 0.0], [0.0, 0.0, 31.348]], "elements": ["Ti", "Ti", "Ti", "Ti", "Ti", "Ti", "Ti", "C", "C", "C", "C", "C", "C", "C", "Ti", "Ti", "Ti", "Ti", "Ti", "Ti", "Ti", "Ga", "Ga", "Ga", "Ga", "Ga", "Ga", "Ga", "Ti", "Ti", "Ti", "Ti", "Ti", "Ti", "Ti", "C", "C", "C", "C", "C", "C", "C", "Ti", "Ti", "Ti", "Ti", "Ti", "Ti", "Ti", "Ga", "Ga", "Ga", "Ga", "Ga", "Ga", "Ga", "Pt", "Pt", "Pt", "Pt", "Pt", "Pt", "Pt", "Pt", "Pt", "Pt", "Pt", "Pt", "Pt", "Pt", "Pt", "Pt", "Pt", "Pt", "Pt", "Pt", "Pt", "Pt", "Pt", "Pt", "Pt", "Pt", "Pt", "Pt", "Pt", "Pt", "Pt", "Pt", "Pt", "Pt", "Pt", "Pt"], "positions_angstrom": [[-1.531, -4.419, 5.5], [-3.062, -1.768, 5.5], [-4.592, 0.883, 5.5], [-6.123, -1.768, 5.5], [-0.001, -1.768, 5.5], [-0.001, -7.07, 5.5], [-4.592, -4.419, 5.5], [-3.062, -5.303, 6.615], [-4.593, -2.652, 6.615], [-6.124, -0.0, 6.615], [-0.001, -5.303, 6.615], [-1.532, -2.652, 6.615], [-3.062, -0.0, 6.615], [-0.001, -0.0, 6.615], [-3.062, -3.535, 7.781], [-4.593, -0.884, 7.781], [-6.124, 1.767, 7.781], [-0.001, -3.535, 7.781], [-1.532, -0.884, 7.781], [-1.532, -6.186, 7.781], [-6.124, -3.535, 7.781], [-1.531, -4.418, 9.956], [-3.061, -1.767, 9.956], [-4.592, 0.884, 9.956], [-6.122, -1.767, 9.956], [0.0, -1.767, 9.956], [0.0, -7.07, 9.956], [-4.592, -4.418, 9.956], [-3.052, -3.527, 12.145], [-4.588, -0.884, 12.138], [-6.116, 1.768, 12.138], [-0.004, -3.534, 12.145], [-1.522, -0.892, 12.145], [-1.526, -6.187, 12.138], [-6.117, -3.535, 12.139], [-3.054, -5.303, 13.284], [-4.583, -2.643, 13.291], [-6.119, -0.0, 13.284], [-0.004, -5.306, 13.29], [-1.525, -2.652, 13.316], [-3.056, -0.004, 13.284], [-7.64, 2.642, 13.29], [-1.538, -4.431, 14.431], [-3.06, -1.749, 14.432], [-4.586, 0.883, 14.421], [-6.134, -1.762, 14.41], [0.024, -1.771, 14.431], [0.01, -7.087, 14.409], [-4.572, -4.407, 14.41], [-3.167, -3.291, 16.692], [-4.908, -0.797, 16.666], [-5.864, 1.992, 16.665], [-0.136, -3.77, 16.69], [-1.238, -0.902, 16.693], [-1.446, -6.517, 16.662], [-6.117, -3.536, 16.502], [-5.051, -8.848, 18.809], [-6.108, -3.547, 18.851], [-10.17, -7.114, 18.754], [-5.636, -6.201, 18.752], [-11.228, -1.815, 18.804], [-7.639, -7.967, 18.602], [-10.7, -4.431, 18.596], [-8.644, -2.631, 18.752], [-8.171, -5.283, 18.809], [-6.61, -9.13, 21.175], [-7.632, -3.833, 21.226], [-4.047, -10.017, 21.225], [-7.119, -6.496, 21.177], [-5.073, -4.727, 21.224], [-9.144, -8.254, 21.172], [-4.558, -7.366, 21.177], [-10.174, -2.958, 21.178], [-9.673, -5.601, 21.179], [-9.645, -1.469, 23.582], [-9.135, -4.12, 23.582], [-7.094, -2.353, 23.582], [-8.625, -6.771, 23.582], [-6.584, -5.004, 23.582], [-4.543, -3.237, 23.582], [-6.074, -7.655, 23.582], [-4.033, -5.888, 23.582], [-3.523, -8.539, 23.582], [-5.053, -8.833, 25.848], [-6.074, -3.531, 25.848], [-10.155, -7.066, 25.848], [-5.564, -6.182, 25.848], [-11.176, -1.764, 25.848], [-7.604, -7.95, 25.848], [-10.666, -4.415, 25.848], [-8.625, -2.648, 25.848], [-8.114, -5.299, 25.848]]}, "structure_relaxed_by_DFT": {"cell_angstrom": [[-7.653, 2.651, 0.0], [1.531, -7.953, 0.0], [0.0, 0.0, 31.348]], "elements": ["Ti", "Ti", "Ti", "Ti", "Ti", "Ti", "Ti", "C", "C", "C", "C", "C", "C", "C", "Ti", "Ti", "Ti", "Ti", "Ti", "Ti", "Ti", "Ga", "Ga", "Ga", "Ga", "Ga", "Ga", "Ga", "Ti", "Ti", "Ti", "Ti", "Ti", "Ti", "Ti", "C", "C", "C", "C", "C", "C", "C", "Ti", "Ti", "Ti", "Ti", "Ti", "Ti", "Ti", "Ga", "Ga", "Ga", "Ga", "Ga", "Ga", "Ga", "Pt", "Pt", "Pt", "Pt", "Pt", "Pt", "Pt", "Pt", "Pt", "Pt", "Pt", "Pt", "Pt", "Pt", "Pt", "Pt", "Pt", "Pt", "Pt", "Pt", "Pt", "Pt", "Pt", "Pt", "Pt", "Pt", "Pt", "Pt", "Pt", "Pt", "Pt", "Pt", "Pt", "Pt", "Pt", "Pt"], "positions_angstrom": [[-1.531, -4.419, 5.5], [-3.062, -1.768, 5.5], [-4.592, 0.883, 5.5], [-6.123, -1.768, 5.5], [-0.001, -1.768, 5.5], [-0.001, -7.07, 5.5], [-4.592, -4.419, 5.5], [-3.062, -5.303, 6.615], [-4.593, -2.652, 6.615], [-6.124, -0.0, 6.615], [-0.001, -5.303, 6.615], [-1.532, -2.652, 6.615], [-3.062, -0.0, 6.615], [-0.001, -0.0, 6.615], [-3.062, -3.535, 7.781], [-4.593, -0.884, 7.781], [-6.124, 1.767, 7.781], [-0.001, -3.535, 7.781], [-1.532, -0.884, 7.781], [-1.532, -6.186, 7.781], [-6.124, -3.535, 7.781], [-1.531, -4.418, 9.956], [-3.061, -1.767, 9.956], [-4.592, 0.884, 9.956], [-6.122, -1.767, 9.956], [0.0, -1.767, 9.956], [0.0, -7.07, 9.956], [-4.592, -4.418, 9.956], [-3.048, -3.53, 12.152], [-4.586, -0.883, 12.147], [-6.111, 1.766, 12.147], [-0.0, -3.535, 12.152], [-1.52, -0.893, 12.151], [-1.524, -6.19, 12.147], [-6.115, -3.536, 12.153], [-3.049, -5.306, 13.282], [-4.582, -2.641, 13.289], [-6.113, 0.002, 13.282], [-0.002, -5.308, 13.289], [-1.522, -2.652, 13.315], [-3.056, -0.003, 13.281], [-7.635, 2.643, 13.288], [-1.533, -4.435, 14.438], [-3.061, -1.75, 14.437], [-4.582, 0.882, 14.434], [-6.131, -1.759, 14.424], [0.029, -1.77, 14.436], [0.01, -7.091, 14.422], [-4.565, -4.409, 14.423], [-3.153, -3.329, 16.651], [-4.884, -0.834, 16.633], [-5.896, 2.008, 16.634], [-0.102, -3.739, 16.652], [-1.277, -0.895, 16.65], [-1.404, -6.481, 16.63], [-6.108, -3.545, 16.491], [-5.029, -8.85, 18.81], [-6.085, -3.545, 18.889], [-10.139, -7.11, 18.75], [-5.617, -6.205, 18.758], [-11.208, -1.808, 18.812], [-7.617, -7.962, 18.565], [-10.678, -4.428, 18.558], [-8.624, -2.623, 18.754], [-8.142, -5.279, 18.815], [-6.601, -9.128, 21.158], [-7.627, -3.831, 21.217], [-4.034, -10.013, 21.214], [-7.11, -6.496, 21.161], [-5.061, -4.73, 21.216], [-9.134, -8.253, 21.158], [-4.544, -7.364, 21.149], [-10.166, -2.963, 21.151], [-9.666, -5.597, 21.152], [-9.67, -1.465, 23.526], [-9.159, -4.116, 23.526], [-7.119, -2.348, 23.526], [-8.649, -6.767, 23.526], [-6.608, -4.999, 23.526], [-4.568, -3.232, 23.526], [-6.098, -7.65, 23.526], [-4.057, -5.883, 23.526], [-3.547, -8.534, 23.526], [-5.078, -8.829, 25.793], [-6.098, -3.527, 25.793], [-10.18, -7.061, 25.793], [-5.588, -6.178, 25.793], [-11.2, -1.759, 25.793], [-7.629, -7.945, 25.793], [-10.69, -4.41, 25.793], [-8.649, -2.643, 25.793], [-8.139, -5.294, 25.793]]}, "work_of_adhesion_is_capped": "The calculated work to part is larger than the metal's own work of cohesion, so the work of adhesion is the latter. The work to part is the interface's, and a margin of under about 0.1 J/m² doesn't settle which would break first.", "notes_on_the_results": {"warnings": ["To fit the cell, the film's area is reduced by over 5%. The metal's surface energy is that strained film's. The comparison with measurements used unstrained ones, so it doesn't test this one.", "The work to part, the contact angle and any cap on the work of adhesion are the strained film's too. A thick film or a drop would shed the strain, and its values would need a less strained cell.", "By PET-MAD's energies of known phases, these two would react, by 0.48 eV an atom. This is their contact before any new phase has grown."]}, "run_times": ["search of a film's placings with PET-MAD (92 atoms): 45 s on 16 vCPUs (Intel Xeon).", "r²SCAN+rVV10 relaxation of a slab, 5 runs (36 to 92 atoms): 61 to 480 s each on 16 vCPUs (AMD EPYC).", "r²SCAN+rVV10 relaxation of a metal's crystal and slab, 2 runs (8 atoms): 28 to 46 s each on 16 vCPUs (AMD EPYC, Intel Xeon)."]}